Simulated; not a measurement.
{"material": "amorphous SiO₂/largely crystalline HfO₂ with an oxide layer of 75% Nb and 25% Ge", "family": "dipole layers between amorphous silica and largely crystalline hafnia", "design": {"dopant": "Ge", "codopant": "Nb", "share": 75}, "added_cations_1e14_per_cm2": {"Ge": 1.81, "Nb": 5.44}, "method": "Learned potentials made this structure. NEP89 quenched the two films, and PET-MAD relaxed them, and then, with every mass set to 25 u, melted the middle of the stack at 5000 K, held it at 3200 K for 4.5 ps, cooled it to 1400 K in 9 ps and then to 100 K, and relaxed it. r²SCAN at 500 eV (PAW, Γ point, dipole correction) then relaxed it for up to 12 steps, towards 0.12 eV/Å. Atoms tagged 0 stayed where the potentials put them, and those tagged 2 moved as one body. The undoped stacks' and crystalline oxides' values were calculated beforehand in the DFT code, with the same PAW files. A threshold shift is the vacuum step of a blank, which is the same stack with a layer of HfO₂, less this stack's.", "check_against_measurements": "This method missed its check: for six elements, differences between mean shifts were 0.32 V off, where 0.25 was allowed and predicting no change gives 0.44. That supports a large change's direction, and not its size. The other quantities are unchecked. No measured shift was compared for Ge. No measured shift was compared for Nb.", "limits": "There is no silicon channel, gate metal or fixed charge, and the layer was put at the interface by hand. The potentials have no explicit long-range electrostatics. PET-MAD's energies favour large dipoles more than r²SCAN's do, so it probably exaggerates differences between layers. The slab's free faces can set its gap. The melt's height is fixed by an assumed volume for each oxide, which the added thickness mostly repeats.", "note": "This is one small glass. Its step scatters from glass to glass by 0.6 to 1.2 V, depending on the layer, so only the mean of many is a prediction. A state's shares are as the DFT code divides it among the atoms, and another division would give other shares.", "zero_of_the_shifts": "The blank only adds HfO₂ to HfO₂, which should shift nothing, yet its vacuum step lies 0.26 ± 0.05 V from that of the stack with no layer, for an unknown cause. So the zero of these shifts is unsure by about that much, and those from the blank were mostly more negative than the measured ones. This layer's mean shift is negative from the blank and positive from the stack with no layer, so the calculation doesn't show which way it moves a threshold.", "threshold_shift_of_all_cells_V": {"mean": -0.16, "standard_error": 0.061, "cells": 126, "mean_from_the_stack_with_no_layer": 0.1}, "r2SCAN": {"vacuum_step_hafnia_less_silica_eV": -1.133, "slab_gap_eV": 2.81, "highest_filled_state_shares": {"O": 0.96, "Si": 0.0, "Hf": 0.04, "Nb": 0.0, "Ge": 0.0}, "lowest_empty_state_shares": {"O": 0.3, "Si": 0.0, "Hf": 0.03, "Nb": 0.66, "Ge": 0.01}, "threshold_shift_V": -0.773, "largest_force_left_eV_per_angstrom": 0.092, "dopants": {"Ge": {"effective_coordination_number": 3.89, "oxygen_bond_angstrom": 1.751, "share_of_its_oxygens_on_Si": 0.25, "share_of_its_oxygens_on_Hf": 0.38}, "Nb": {"effective_coordination_number": 4.59, "oxygen_bond_angstrom": 1.918, "share_of_its_oxygens_on_Si": 0.12, "share_of_its_oxygens_on_Hf": 0.64}}, "Si_O_Si_bridges": 45, "oxygens_on_one_Si": 6, "O_O_bonds": 0}, "structure_from_the_learned_potentials": {"cell_angstrom": [10.5, 10.5, 30.0], "elements": "O O O O O Si O Si O O O O Si O Si O Si O Si O O O O Si O Si Si Si O Si O O O Si O Si Si O Si Si O O Si O O Si O Si O O O O O O O Si Si O O O O Si O O O O O O Si O O Si O Hf O O O O Hf Hf O O Hf O O Hf O O Hf O Hf O O O O O Hf O Hf O O O O O O O Hf O O O Hf Hf Hf O O Hf O Hf Hf O O O Hf Hf Hf O O O O O O Hf Hf Hf O O Hf O O O O O O Hf O O Nb Nb Nb O Nb O O Ge O O O O O O O O O O O O Ge Nb O O Nb", "tags": "000101110101011001100000000101101110000000101101110011000101111110111101122221211211221121212222121122221221211221121212221111222112111211111212111111111111111111111111111", "positions_angstrom": [[1.98, 3.914, 8.116], [7.871, 2.614, 8.234], [5.545, 5.747, 6.738], [5.308, 8.329, 10.698], [4.013, 0.08, 6.158], [2.167, 2.197, 11.624], [3.373, 2.683, 10.591], [0.896, 5.112, 11.652], [9.98, 6.447, 5.356], [7.998, 3.825, 13.082], [4.756, 4.007, 8.506], [5.837, 2.07, 9.992], [0.583, 4.335, 8.846], [6.996, 10.054, 9.894], [4.056, 9.019, 11.486], [0.914, 9.46, 9.096], [7.845, 2.907, 6.619], [1.376, 3.591, 11.911], [2.07, 10.413, 9.679], [8.814, 4.104, 6.098], [8.344, 1.584, 5.784], [6.611, 7.559, 8.415], [1.002, 4.284, 5.702], [5.262, 9.753, 6.774], [1.362, 9.98, 6.582], [8.335, 0.04, 6.306], [10.143, 5.045, 6.197], [7.273, 4.343, 14.433], [5.351, 8.254, 6.15], [4.738, 4.33, 12.802], [7.404, 3.448, 15.737], [2.798, 0.661, 8.41], [9.953, 5.243, 12.325], [6.933, 1.016, 10.62], [5.811, 6.671, 17.16], [9.176, 7.733, 5.995], [5.084, 4.227, 6.936], [10.095, 8.07, 7.291], [2.203, 3.553, 6.528], [0.196, 9.522, 7.647], [6.27, 3.27, 6.368], [4.989, 9.603, 8.361], [5.106, 1.156, 12.837], [9.394, 0.018, 7.561], [8.433, 1.622, 10.516], [4.768, 3.315, 10.016], [2.123, 1.965, 6.223], [2.738, 6.799, 13.211], [5.044, 0.59, 14.346], [3.577, 5.377, 13.239], [6.756, 10.362, 6.645], [8.835, 9.25, 5.377], [3.687, 8.027, 12.7], [6.6, 1.017, 12.217], [10.26, 2.956, 9.018], [2.582, 0.539, 6.81], [6.294, 7.138, 6.868], [4.288, 0.065, 11.964], [7.734, 7.048, 6.187], [4.582, 2.69, 12.964], [8.352, 4.239, 10.429], [8.449, 4.882, 11.921], [5.796, 4.708, 13.958], [1.696, 6.43, 12.043], [1.496, 1.021, 10.721], [10.331, 5.324, 7.799], [2.906, 9.245, 10.407], [0.794, 5.284, 10.074], [8.735, 2.878, 9.565], [5.145, 4.434, 11.2], [3.7, 4.014, 6.12], [6.035, 8.834, 9.341], [10.333, 7.903, 19.124], [1.909, 7.263, 23.116], [5.407, 0.58, 24.644], [0.159, 0.894, 22.817], [5.406, 3.387, 24.582], [1.892, 7.747, 21.04], [8.91, 2.013, 23.111], [5.5, 0.496, 18.915], [6.692, 8.18, 14.339], [1.907, 0.58, 24.639], [3.781, 3.318, 20.491], [7.356, 10.021, 18.954], [5.41, 8.64, 24.59], [5.41, 7.264, 23.12], [5.541, 7.397, 20.804], [9.005, 9.928, 20.813], [3.66, 9.929, 24.215], [7.515, 7.197, 18.896], [0.16, 9.931, 24.213], [2.288, 10.09, 20.088], [3.658, 0.895, 22.824], [8.909, 5.828, 24.641], [5.404, 5.827, 24.643], [7.163, 8.672, 22.639], [0.463, 9.182, 20.52], [0.158, 6.147, 22.822], [7.09, 3.471, 20.566], [5.402, 9.902, 20.603], [1.907, 5.827, 24.637], [3.658, 6.147, 22.821], [1.905, 3.388, 24.576], [7.158, 6.148, 22.828], [5.504, 2.181, 21.003], [3.652, 3.417, 22.626], [0.156, 4.676, 24.206], [7.046, 2.082, 18.915], [0.158, 8.668, 22.635], [8.749, 7.367, 21.059], [1.957, 1.25, 18.649], [3.655, 4.677, 24.208], [5.407, 2.013, 23.114], [8.742, 1.289, 17.155], [2.262, 4.763, 20.524], [7.16, 9.93, 24.22], [1.97, 3.615, 15.197], [1.907, 2.012, 23.108], [7.237, 8.787, 20.529], [1.912, 8.638, 24.585], [8.907, 3.389, 24.58], [0.154, 3.418, 22.623], [8.845, 0.893, 19.358], [0.277, 8.246, 15.352], [0.318, 3.71, 20.399], [0.428, 5.423, 19.108], [7.157, 3.421, 22.629], [7.159, 0.898, 22.83], [8.91, 8.64, 24.593], [8.853, 5.406, 17.501], [0.203, 0.274, 19.04], [7.157, 4.678, 24.212], [8.136, 3.313, 17.593], [3.665, 8.626, 20.429], [3.596, 6.981, 19.042], [8.913, 0.581, 24.641], [5.489, 5.982, 19.249], [1.819, 2.247, 20.834], [4.113, 4.458, 18.704], [9.687, 2.933, 18.826], [1.722, 3.313, 18.422], [3.667, 8.671, 22.634], [2.013, 1.176, 16.648], [8.91, 7.266, 23.121], [8.802, 2.172, 21.005], [3.888, 1.731, 19.048], [9.282, 6.391, 19.494], [3.387, 8.009, 17.137], [2.318, 5.13, 18.492], [2.194, 1.564, 13.149], [6.016, 9.84, 15.303], [10.068, 2.186, 14.924], [1.87, 7.344, 14.467], [7.967, 7.234, 13.642], [2.59, 6.158, 16.949], [6.922, 4.529, 18.768], [0.038, 10.163, 15.22], [4.132, 9.33, 18.407], [1.718, 8.663, 16.884], [5.876, 0.132, 16.919], [7.879, 5.847, 14.923], [8.984, 4.818, 20.629], [5.423, 4.706, 20.825], [4.448, 8.646, 15.75], [9.569, 7.811, 13.791], [7.755, 0.089, 14.874], [9.198, 0.78, 15.545], [7.664, 6.706, 16.846], [8.885, 8.01, 16.413], [7.629, 6.297, 12.178], [1.511, 1.989, 14.967]]}, "structure_after_r2SCAN": {"cell_angstrom": [10.5, 10.5, 30.0], "elements": "O O O O O Si O Si O O O O Si O Si O Si O Si O O O O Si O Si Si Si O Si O O O Si O Si Si O Si Si O O Si O O Si O Si O O O O O O O Si Si O O O O Si O O O O O O Si O O Si O Hf O O O O Hf Hf O O Hf O O Hf O O Hf O Hf O O O O O Hf O Hf O O O O O O O Hf O O O Hf Hf Hf O O Hf O Hf Hf O O O Hf Hf Hf O O O O O O Hf Hf Hf O O Hf O O O O O O Hf O O Nb Nb Nb O Nb O O Ge O O O O O O O O O O O O Ge Nb O O Nb", "tags": "000101110101011001100000000101101110000000101101110011000101111110111101122221211211221121212222121122221221211221121212221111222112111211111212111111111111111111111111111", "positions_angstrom": [[1.98, 3.914, 8.116], [7.871, 2.614, 8.234], [5.545, 5.747, 6.738], [5.348, 8.272, 10.656], [4.013, 0.08, 6.158], [2.355, 2.098, 11.622], [3.548, 2.59, 10.6], [1.071, 4.973, 11.666], [9.98, 6.447, 5.356], [8.229, 3.551, 12.994], [4.756, 4.007, 8.506], [5.944, 1.954, 9.912], [0.583, 4.335, 8.846], [7.087, 9.967, 9.817], [4.119, 8.932, 11.483], [0.914, 9.46, 9.096], [7.845, 2.907, 6.619], [1.574, 3.475, 11.931], [2.104, 10.375, 9.678], [8.814, 4.104, 6.098], [8.344, 1.584, 5.784], [6.611, 7.559, 8.415], [1.002, 4.284, 5.702], [5.262, 9.753, 6.774], [1.362, 9.98, 6.582], [8.335, 0.04, 6.306], [10.143, 5.045, 6.197], [7.638, 4.021, 14.428], [5.351, 8.254, 6.15], [5.085, 4.109, 12.84], [7.886, 3.089, 15.693], [2.798, 0.661, 8.41], [10.136, 5.044, 12.354], [7.042, 0.914, 10.553], [6.504, 6.115, 17.094], [9.176, 7.733, 5.995], [5.084, 4.227, 6.936], [10.095, 8.07, 7.291], [2.203, 3.553, 6.528], [0.196, 9.522, 7.647], [6.27, 3.27, 6.368], [4.989, 9.603, 8.361], [5.341, 0.952, 12.89], [9.394, 0.018, 7.561], [8.536, 1.527, 10.449], [4.916, 3.231, 9.992], [2.123, 1.965, 6.223], [3.063, 6.556, 13.193], [5.459, 0.344, 14.379], [3.954, 5.196, 13.211], [6.756, 10.362, 6.645], [8.835, 9.25, 5.377], [3.826, 7.891, 12.669], [6.771, 0.841, 12.147], [10.26, 2.956, 9.018], [2.582, 0.539, 6.81], [6.294, 7.138, 6.868], [4.427, -0.077, 12.045], [7.734, 7.048, 6.187], [4.847, 2.492, 13.015], [8.414, 4.176, 10.409], [8.633, 4.707, 11.916], [6.136, 4.431, 14.036], [1.948, 6.217, 12.091], [1.578, 0.988, 10.729], [10.331, 5.324, 7.799], [2.95, 9.228, 10.431], [0.861, 5.224, 10.106], [8.759, 2.825, 9.546], [5.43, 4.236, 11.221], [3.7, 4.014, 6.12], [6.048, 8.814, 9.314], [11.11, 7.208, 18.948], [2.765, 6.534, 22.961], [6.262, -0.149, 24.489], [1.014, 0.164, 22.662], [6.261, 2.658, 24.427], [2.708, 7.054, 20.889], [9.766, 1.284, 22.956], [6.331, -0.041, 18.973], [7.274, 7.89, 14.424], [2.762, -0.149, 24.484], [4.586, 2.648, 20.336], [8.134, 9.426, 18.857], [6.266, 7.911, 24.435], [6.266, 6.535, 22.966], [6.353, 6.706, 20.7], [9.833, 9.263, 20.652], [4.516, 9.2, 24.06], [8.274, 6.61, 18.82], [1.016, 9.202, 24.058], [3.063, 9.415, 19.989], [4.514, 0.166, 22.669], [9.765, 5.099, 24.486], [6.26, 5.098, 24.489], [8.019, 7.943, 22.484], [1.262, 8.477, 20.368], [1.014, 5.418, 22.667], [7.961, 2.847, 20.427], [6.231, 9.213, 20.54], [2.763, 5.098, 24.482], [4.514, 5.418, 22.666], [2.761, 2.658, 24.422], [8.014, 5.419, 22.674], [6.351, 1.448, 20.803], [4.508, 2.688, 22.472], [1.012, 3.947, 24.051], [7.863, 1.532, 18.791], [1.014, 7.938, 22.481], [9.609, 6.69, 20.903], [2.753, 0.579, 18.496], [4.51, 3.948, 24.053], [6.263, 1.284, 22.96], [9.365, 0.689, 17.036], [3.084, 4.088, 20.38], [8.016, 9.201, 24.065], [2.511, 3.281, 15.37], [2.763, 1.283, 22.953], [8.076, 8.13, 20.398], [2.768, 7.909, 24.43], [9.763, 2.66, 24.425], [1.009, 2.689, 22.468], [9.66, 0.258, 19.186], [0.836, 7.911, 15.448], [1.154, 3.026, 20.245], [1.246, 4.761, 18.976], [8.012, 2.692, 22.474], [8.015, 0.169, 22.675], [9.766, 7.91, 24.438], [9.636, 4.909, 17.312], [0.998, -0.387, 18.858], [8.013, 3.949, 24.058], [8.924, 2.752, 17.41], [4.471, 7.965, 20.317], [4.395, 6.352, 18.932], [9.769, -0.148, 24.486], [6.262, 5.341, 19.152], [2.647, 1.556, 20.68], [4.918, 3.815, 18.551], [10.473, 2.331, 18.639], [2.516, 2.646, 18.324], [4.523, 7.942, 22.479], [2.686, 0.669, 16.486], [9.766, 6.537, 22.966], [9.669, 1.507, 20.842], [4.66, 1.092, 18.9], [10.075, 5.686, 19.328], [4.104, 7.493, 17.066], [3.126, 4.483, 18.336], [2.48, 1.429, 13.116], [6.545, 9.561, 15.224], [10.57, 1.902, 15.038], [2.331, 6.946, 14.565], [8.508, 6.946, 13.683], [3.362, 5.613, 16.863], [7.825, 3.998, 18.687], [0.623, 9.808, 15.098], [4.927, 8.737, 18.341], [2.42, 8.189, 16.925], [6.579, -0.309, 16.888], [8.38, 5.479, 14.867], [9.836, 4.15, 20.526], [6.237, 3.994, 20.688], [5.054, 8.266, 15.678], [10.126, 7.457, 13.861], [8.268, -0.165, 14.638], [9.736, 0.363, 15.369], [8.35, 6.226, 16.817], [9.491, 7.62, 16.442], [7.894, 6.141, 12.236], [2.02, 1.686, 15.005]]}, "run_times": ["melt and quench of 2 cells with the learned potential PET-MAD, 64 runs (171 atoms): 3,231 to 6,951 s each on 4 vCPUs (AMD EPYC).", "r²SCAN relaxation, 127 runs (171 atoms): 97 to 907 s each on 16 vCPUs (AMD EPYC, Intel Xeon).", "HSE06 single point, 4 runs (171 atoms): 388 to 1,281 s each on 16 vCPUs (AMD EPYC, Intel Xeon)."]}